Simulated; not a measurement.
{"formula": "LaPdAs", "space_group": "P6_3/mmc", "property": "Seebeck coefficient against doping and temperature", "of": {"carriers": "electrons"}, "method": {"name": "Boltzmann equation at a constant relaxation time, on r²SCAN's bands with spin–orbit coupling", "program": "The DFT code and BoltzTraP2 26.3.1", "known_error": "In our tests on six undoped semimetals at 300 K, it had the wrong sign in four, and missed the measured coefficients by 9 to 177 μV/K. In later tests with the DFT code on ScAs and WSi₂, whose bands overlap by over 1 eV, it had the right signs, and missed their small coefficients by up to 7 μV/K. Our only test on a doped crystal whose bands overlap by over 0.1 eV in r²SCAN was Cu₃SbSe₄, which is really a semiconductor, and there it missed measured coefficients by up to 340 μV/K. Our checks add no k-points between the lines that a note describes, so a value can occasionally be off by several times what they show, above all where many bands cross near an edge, as in a supercell."}, "notes": ["Each mass is that of one parabolic band with as many electrons and the same conductivity or Seebeck coefficient. Those are of the electrons alone, and count the undoped crystal's own among them.", "The values without an axis are for grains of all orientations side by side.", "While one sign of carrier conducts, the coefficient depends on how the relaxation time changes with energy, and not on its length. The second set of values has scattering in proportion to the density of states, which in doped crystals missed measurements by more, nearly always falling short, and sometimes had the wrong sign. Among undoped semimetals it had the measured sign in CoSi, NbP, NbAs, TaAs and ScAs, but on r²SCAN's bands not in Fe₂VAl.", "Doping only moves the Fermi level in the static crystal's bands, which is crude at 10²¹ per cm³. Phonon drag and polarons are left out, and whether the crystal can be so doped or so heated isn't calculated."], "caution": "Some of these results are doubtful; see the notes after them.", "structure": {"cell": {"a": 4.407, "c": 8.007}, "sites": [["La", "2a", 0, 0, 0], ["Pd", "2c", "1/3", "2/3", 0.25], ["As", "2d", "1/3", "2/3", 0.75]], "relaxed_in": "r²SCAN", "starting_structure": "a calculated one from the Materials Project"}, "values": {"net_doping_per_cm3": [1e+18, 1e+19, 1e+20, 1e+21], "seebeck_coefficient_microvolt_per_K": {"300 K": [-8, -9, -16, -43], "600 K": [-1, -2, -13, -75], "900 K": [7, 6, -3, -72]}, "seebeck_coefficient_with_scattering_by_density_of_states_microvolt_per_K": {"300 K": [87, 87, 84, 64], "600 K": [85, 86, 94, 120], "900 K": [68, 69, 75, 111]}, "seebeck_coefficient_by_axis_microvolt_per_K": {"a": {"300 K": [-8, -9, -15, -32], "600 K": [6, 5, -4, -53], "900 K": [20, 20, 13, -44]}, "c": {"300 K": [-9, -10, -24, -126], "600 K": [-61, -63, -87, -188], "900 K": [-98, -100, -117, -197]}}, "conductivity_over_relaxation_time_1e18_per_ohm_m_s": {"300 K": [24, 25, 25, 35], "600 K": [29, 29, 29, 37], "900 K": [37, 36, 36, 41]}, "conductivity_over_relaxation_time_by_axis_1e18_per_ohm_m_s": {"a": {"300 K": [34, 34, 35, 46], "600 K": [39, 39, 39, 46], "900 K": [48, 48, 48, 50]}, "c": {"300 K": [6.3, 6.3, 6.4, 13], "600 K": [8.8, 8.9, 9.2, 18], "900 K": [13, 13, 13, 22]}}, "undoped_seebeck_coefficient_microvolt_per_K": {"300 K": -8, "600 K": -1, "900 K": 7}, "undoped_seebeck_coefficient_with_scattering_by_density_of_states_microvolt_per_K": {"300 K": 87, "600 K": 85, "900 K": 68}, "undoped_seebeck_coefficient_by_axis_microvolt_per_K": {"a": {"300 K": -8, "600 K": 6, "900 K": 21}, "c": {"300 K": -9, "600 K": -61, "900 K": -97}}, "undoped_conductivity_over_relaxation_time_1e18_per_ohm_m_s": {"300 K": 24, "600 K": 29, "900 K": 37}, "undoped_conductivity_over_relaxation_time_by_axis_1e18_per_ohm_m_s": {"a": {"300 K": 34, "600 K": 39, "900 K": 49}, "c": {"300 K": 6.3, "600 K": 8.8, "900 K": 13}}, "undoped_carriers_of_each_sign_per_cm3": {"300 K": 1.7e+20, "600 K": 2.4e+20, "900 K": 3.4e+20}, "fermi_level_above_the_conduction_band_bottom_eV": {"300 K": [0.05, 0.05, 0.07, 0.15], "600 K": [0.01, 0.01, 0.03, 0.12], "900 K": [-0.04, -0.04, -0.02, 0.07]}, "conductivity_mass_in_electron_masses": {"300 K": [0.72, 0.72, 0.76, 1.1], "600 K": [1.0, 1.0, 1.1, 1.3], "900 K": [1.3, 1.3, 1.3, 1.4]}, "seebeck_mass_in_electron_masses": {"300 K": [1.8, 1.8, 1.9, 2.9], "600 K": [2.7, 2.8, 2.8, 3.7], "900 K": [3.6, 3.6, 3.6, 4.0]}, "highest_power_factor_over_relaxation_time_1e10_W_per_m_K2_s": {"300 K": 6.4, "600 K": 20, "900 K": 21}, "doping_at_that_power_factor_per_cm3": {"300 K": 1e+21, "600 K": 1e+21, "900 K": 1e+21}, "seebeck_coefficient_at_that_power_factor_microvolt_per_K": {"300 K": -43, "600 K": -75, "900 K": -72}, "overlap_of_these_bands_eV": 0.34}, "ground_state": {"method": "r²SCAN", "program": "dft", "energy_above_hull_meV_per_atom": 0, "magnetic_order": "none"}, "notes_on_the_results": {"notes": ["The undoped crystal's own electrons and holes change the coefficient by 10 μV/K or more up to 10²¹ per cm³ at 300 K, up to 10²¹ at 600 K and up to 10²¹ at 900 K, and the second set's often at heavier doping and lower temperature too. Those values, of which some even have their sign reversed, hang on the overlap, and on giving electrons and holes the same relaxation time. r²SCAN can close a real gap. HSE06 gives these bands no gap.", "The bands have an overlap of 0.34 eV, against an overlap of 0.33 eV without spin–orbit coupling. A narrow gap or an overlap can change much with the method, and these results with it. r²SCAN puts empty f bands too low and filled ones too high, so these results would be unreliable if the narrow f bands of La lay near a band edge, which this calculation doesn't tell.", "Within 0.3 eV of their bottom, the conduction bands have minima at M (3 valleys) and at a point near k = (0, 0, 0.17) (2 valleys, 0.26 eV higher). Here k is in the reciprocal axes of the conventional cell. Valleys with a barrier of under 15 meV between them count as one. Where two bands cross, the interpolation can make the crossing look like a valley.", "The sums count the calculated bands' states within 1.2 eV of the band edges, with BoltzTraP2's limit on the Fermi function's argument (fd._FD_XMAX) set to 60. For the second set, our script finds the mean squared velocity at each energy in bins of 0.005 meV, on up to eight randomly shifted k-meshes.", "BoltzTraP2 interpolated the bands from 2,741 k-points that symmetry leaves distinct, and misses further points near the edges by about 1 meV. The crystal's lattice planes lie up to 8.0 Å apart, so each k-point near a band edge was put on a line of 20 across the zone, at right angles to those planes. As a check, the sums were repeated with lines of half as many, and with a Fourier series that is smoother from one line to the next, and on a coarser mesh of the interpolated bands, each time with other random shifts. That changes the given tables of Seebeck coefficients and conductivities by 4% or less, with a coefficient's size taken as at least 86 μV/K and at most 500.", "If the real crystal has a gap, even HSE06 may leave it too narrow or closed, since the structure was relaxed without one, which can move the bonds that set it.", "The undoped values hang on the overlap, and the coefficient above all on the assumption that electrons and holes have the same relaxation time. At 300 and 600 K the two sets disagree even in its sign, so the bands alone don't settle it.", "The highest power factor is sought among the dopings of 10¹⁷ to 10²¹ per cm³ that give the coefficient the carriers' own sign, and leave the Fermi level within 0.5 eV of the overlap. At 300, 600 and 900 K it is still rising at one of those limits. At 300, 600 and 900 K its coefficient is under 100 μV/K in size, so the carriers' own conduction of heat would leave a poor thermoelectric."]}, "run_times": {"this_property": ["r²SCAN+SOC single point with band energies, 4 runs (6 atoms, 500 k-points): from 12 s (bands at 36 k-points) to 29 s (bands at 246 k-points) on 16 vCPUs (AMD EPYC), summing to 94 s.", "r²SCAN+SOC single point with band energies, 9 runs (6 atoms, 500 k-points): from 83 s to 4.2 min (both of those: bands at 238 k-points) on 4 vCPUs (Intel Xeon), summing to 24 min.", "BoltzTraP2, band interpolation and Boltzmann transport, 4 runs (6 atoms, 8 bands): from 88 s to 2.9 min (both of those: 2,741 irreducible k-points) on 4 vCPUs (AMD EPYC), summing to 9.5 min.", "BoltzTraP2, band interpolation and search for valleys (6 atoms, 8 bands, 607 irreducible k-points): 26 s on 4 vCPUs (AMD EPYC).", "Together these used 2.7 vCPU-hours."]}}